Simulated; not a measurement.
{"series": "on β-Si₃N₄(10-10) with 4.5 NH₂ and 4.5 NH per nm²: HfL₄ binds at N–H and loses L as HL", "what_changes": "the ligand L", "about": "These values are gathered from the members' own records, and the series may have further members that aren't given here. A pair of members is compared in the methods that have both. The methods disagree on it if two put it in opposite orders, each by more than any stated margin, and it's otherwise too close to tell if one is within that margin. Signs are counted likewise. A percentage is null where the mean size is within the margin. Agreement between methods doesn't show that they're right.", "quantities": [{"quantity": "the barrier from the lowest earlier minimum on the surface to the saddle, in eV", "methods_and_checks": ["Plane-wave PAW DFT on slabs in the DFT code, with no zero-point terms. A learned potential proposed the structures, r²SCAN+rVV10 converged them, and any other method is a single point on those. This sort of step missed our check against measurements. Against 4 measured apparent activation energies, of silanes with silica's OH and of water with Al–CH₃, with zero-point terms added, r²SCAN+rVV10 was off by 0.27 eV on average (31% of their mean size), and too low in 2. On the same structures the error was 0.26 eV (30%) in HSE06-D3(BJ), 0.28 eV (33%) in rev-vdW-DF2, 0.48 eV (56%) in RPBE. Of 5 differences over 0.3 eV between those cases, r²SCAN+rVV10 had the right sign in 3, and was off by 0.45 eV (55%) on average. One reference was measured in supercritical CO₂, and one is our slope through two measured rates. No barrier of a metal precursor, or on a nitride, was checked. As a rough test of energies, one molecule's ligand exchanges in r²SCAN+rVV10 released this share of a whole cycle's measured heat, which includes the film's condensation: 72% for Al₂O₃. RPBE has no dispersion term, so can put a state that dispersion binds, as it does a large adsorbed molecule, far too high. The methods' agreement is therefore also counted without it."], "members": [{"member": "Cl", "r²SCAN+rVV10": 0.54, "HSE06-D3(BJ)": 0.47, "rev-vdW-DF2": 0.44, "RPBE": 0.62, "ωB97M-V": 0.62}, {"member": "NMe₂", "r²SCAN+rVV10": 0.41, "HSE06-D3(BJ)": 0.35, "rev-vdW-DF2": 0.35, "RPBE": 0.35, "ωB97M-V": 0.5}], "agreement": {"margin": 0.03, "all methods but RPBE": {"on_each_member's_sign": {"agree": 2, "disagree": 0}, "on_each_pair's_order": {"agree": 1, "disagree": 0}}, "all methods": {"on_each_member's_sign": {"agree": 2, "disagree": 0}, "on_each_pair's_order": {"agree": 1, "disagree": 0}}, "HSE06-D3(BJ) against r²SCAN+rVV10": {"on_each_member's_sign": {"agree": 2, "disagree": 0}, "on_each_pair's_order": {"agree": 1, "disagree": 0}, "mean_difference": -0.065, "mean_absolute_difference_as_percent_of_the_mean_size": 13.7, "mean_absolute_difference_in_changes_between_members_as_percent_of_their_mean_size": 7.7}, "rev-vdW-DF2 against r²SCAN+rVV10": {"on_each_member's_sign": {"agree": 2, "disagree": 0}, "on_each_pair's_order": {"agree": 1, "disagree": 0}, "mean_difference": -0.08, "mean_absolute_difference_as_percent_of_the_mean_size": 16.8, "mean_absolute_difference_in_changes_between_members_as_percent_of_their_mean_size": 30.8}, "ωB97M-V against r²SCAN+rVV10": {"on_each_member's_sign": {"agree": 2, "disagree": 0}, "on_each_pair's_order": {"agree": 1, "disagree": 0}, "mean_difference": 0.085, "mean_absolute_difference_as_percent_of_the_mean_size": 17.9, "mean_absolute_difference_in_changes_between_members_as_percent_of_their_mean_size": 7.7}, "RPBE against r²SCAN+rVV10": {"on_each_member's_sign": {"agree": 2, "disagree": 0}, "on_each_pair's_order": {"agree": 1, "disagree": 0}, "mean_difference": 0.01, "mean_absolute_difference_as_percent_of_the_mean_size": 14.7, "mean_absolute_difference_in_changes_between_members_as_percent_of_their_mean_size": 107.7}}}, {"quantity": "the largest rise on the whole way from the reactants to the products, any desorption included, in eV", "methods_and_checks": ["Plane-wave PAW DFT on slabs in the DFT code, with no zero-point terms. A learned potential proposed the structures, r²SCAN+rVV10 converged them, and any other method is a single point on those. This sort of step missed our check against measurements. Against 4 measured apparent activation energies, of silanes with silica's OH and of water with Al–CH₃, with zero-point terms added, r²SCAN+rVV10 was off by 0.27 eV on average (31% of their mean size), and too low in 2. On the same structures the error was 0.26 eV (30%) in HSE06-D3(BJ), 0.28 eV (33%) in rev-vdW-DF2, 0.48 eV (56%) in RPBE. Of 5 differences over 0.3 eV between those cases, r²SCAN+rVV10 had the right sign in 3, and was off by 0.45 eV (55%) on average. One reference was measured in supercritical CO₂, and one is our slope through two measured rates. No barrier of a metal precursor, or on a nitride, was checked. As a rough test of energies, one molecule's ligand exchanges in r²SCAN+rVV10 released this share of a whole cycle's measured heat, which includes the film's condensation: 72% for Al₂O₃. RPBE has no dispersion term, so can put a state that dispersion binds, as it does a large adsorbed molecule, far too high. The methods' agreement is therefore also counted without it."], "members": [{"member": "Cl", "r²SCAN+rVV10": 1.63, "HSE06-D3(BJ)": 1.6, "rev-vdW-DF2": 1.44, "RPBE": 1.22, "ωB97M-V": 1.63}, {"member": "NMe₂", "r²SCAN+rVV10": 0.77, "HSE06-D3(BJ)": 0.8, "rev-vdW-DF2": 0.73, "RPBE": 1.4, "ωB97M-V": 0.8}], "agreement": {"margin": 0.03, "all methods but RPBE": {"on_each_member's_sign": {"agree": 2, "disagree": 0}, "on_each_pair's_order": {"agree": 1, "disagree": 0}}, "all methods": {"on_each_member's_sign": {"agree": 2, "disagree": 0}, "on_each_pair's_order": {"agree": 0, "disagree": 1}}, "HSE06-D3(BJ) against r²SCAN+rVV10": {"on_each_member's_sign": {"agree": 2, "disagree": 0}, "on_each_pair's_order": {"agree": 1, "disagree": 0}, "mean_difference": 0.0, "mean_absolute_difference_as_percent_of_the_mean_size": 2.5, "mean_absolute_difference_in_changes_between_members_as_percent_of_their_mean_size": 7.0}, "rev-vdW-DF2 against r²SCAN+rVV10": {"on_each_member's_sign": {"agree": 2, "disagree": 0}, "on_each_pair's_order": {"agree": 1, "disagree": 0}, "mean_difference": -0.115, "mean_absolute_difference_as_percent_of_the_mean_size": 9.6, "mean_absolute_difference_in_changes_between_members_as_percent_of_their_mean_size": 17.4}, "ωB97M-V against r²SCAN+rVV10": {"on_each_member's_sign": {"agree": 2, "disagree": 0}, "on_each_pair's_order": {"agree": 1, "disagree": 0}, "mean_difference": 0.015, "mean_absolute_difference_as_percent_of_the_mean_size": 1.3, "mean_absolute_difference_in_changes_between_members_as_percent_of_their_mean_size": 3.5}, "RPBE against r²SCAN+rVV10": {"on_each_member's_sign": {"agree": 2, "disagree": 0}, "on_each_pair's_order": {"agree": 0, "disagree": 1}, "mean_difference": 0.11, "mean_absolute_difference_as_percent_of_the_mean_size": 43.3, "mean_absolute_difference_in_changes_between_members_as_percent_of_their_mean_size": 120.9}}}, {"quantity": "the saddle's energy from the gas, in eV", "methods_and_checks": ["Plane-wave PAW DFT on slabs in the DFT code, with no zero-point terms. A learned potential proposed the structures, r²SCAN+rVV10 converged them, and any other method is a single point on those. This sort of step missed our check against measurements. Against 4 measured apparent activation energies, of silanes with silica's OH and of water with Al–CH₃, with zero-point terms added, r²SCAN+rVV10 was off by 0.27 eV on average (31% of their mean size), and too low in 2. On the same structures the error was 0.26 eV (30%) in HSE06-D3(BJ), 0.28 eV (33%) in rev-vdW-DF2, 0.48 eV (56%) in RPBE. Of 5 differences over 0.3 eV between those cases, r²SCAN+rVV10 had the right sign in 3, and was off by 0.45 eV (55%) on average. One reference was measured in supercritical CO₂, and one is our slope through two measured rates. No barrier of a metal precursor, or on a nitride, was checked. As a rough test of energies, one molecule's ligand exchanges in r²SCAN+rVV10 released this share of a whole cycle's measured heat, which includes the film's condensation: 72% for Al₂O₃. RPBE has no dispersion term, so can put a state that dispersion binds, as it does a large adsorbed molecule, far too high. The methods' agreement is therefore also counted without it."], "members": [{"member": "Cl", "r²SCAN+rVV10": -1.59, "HSE06-D3(BJ)": -1.87, "rev-vdW-DF2": -1.42, "RPBE": -0.18, "ωB97M-V": -1.65}, {"member": "NMe₂", "r²SCAN+rVV10": -0.78, "HSE06-D3(BJ)": -0.91, "rev-vdW-DF2": -0.57, "RPBE": 1.4, "ωB97M-V": -0.87}], "agreement": {"margin": 0.03, "all methods but RPBE": {"on_each_member's_sign": {"agree": 2, "disagree": 0}, "on_each_pair's_order": {"agree": 1, "disagree": 0}}, "all methods": {"on_each_member's_sign": {"agree": 1, "disagree": 1}, "on_each_pair's_order": {"agree": 1, "disagree": 0}}, "HSE06-D3(BJ) against r²SCAN+rVV10": {"on_each_member's_sign": {"agree": 2, "disagree": 0}, "on_each_pair's_order": {"agree": 1, "disagree": 0}, "mean_difference": -0.205, "mean_absolute_difference_as_percent_of_the_mean_size": 17.3, "mean_absolute_difference_in_changes_between_members_as_percent_of_their_mean_size": 18.5}, "rev-vdW-DF2 against r²SCAN+rVV10": {"on_each_member's_sign": {"agree": 2, "disagree": 0}, "on_each_pair's_order": {"agree": 1, "disagree": 0}, "mean_difference": 0.19, "mean_absolute_difference_as_percent_of_the_mean_size": 16.0, "mean_absolute_difference_in_changes_between_members_as_percent_of_their_mean_size": 4.9}, "ωB97M-V against r²SCAN+rVV10": {"on_each_member's_sign": {"agree": 2, "disagree": 0}, "on_each_pair's_order": {"agree": 1, "disagree": 0}, "mean_difference": -0.075, "mean_absolute_difference_as_percent_of_the_mean_size": 6.3, "mean_absolute_difference_in_changes_between_members_as_percent_of_their_mean_size": 3.7}, "RPBE against r²SCAN+rVV10": {"on_each_member's_sign": {"agree": 1, "disagree": 1}, "on_each_pair's_order": {"agree": 1, "disagree": 0}, "mean_difference": 1.79, "mean_absolute_difference_as_percent_of_the_mean_size": 151.5, "mean_absolute_difference_in_changes_between_members_as_percent_of_their_mean_size": 95.1}}}, {"quantity": "the adsorption energy, in eV", "methods_and_checks": ["Plane-wave PAW DFT on slabs in the DFT code, with no zero-point terms. A learned potential proposed the structures, r²SCAN+rVV10 converged them, and any other method is a single point on those. This sort of step missed our check against measurements. Against 4 measured apparent activation energies, of silanes with silica's OH and of water with Al–CH₃, with zero-point terms added, r²SCAN+rVV10 was off by 0.27 eV on average (31% of their mean size), and too low in 2. On the same structures the error was 0.26 eV (30%) in HSE06-D3(BJ), 0.28 eV (33%) in rev-vdW-DF2, 0.48 eV (56%) in RPBE. Of 5 differences over 0.3 eV between those cases, r²SCAN+rVV10 had the right sign in 3, and was off by 0.45 eV (55%) on average. One reference was measured in supercritical CO₂, and one is our slope through two measured rates. No barrier of a metal precursor, or on a nitride, was checked. As a rough test of energies, one molecule's ligand exchanges in r²SCAN+rVV10 released this share of a whole cycle's measured heat, which includes the film's condensation: 72% for Al₂O₃. RPBE has no dispersion term, so can put a state that dispersion binds, as it does a large adsorbed molecule, far too high. The methods' agreement is therefore also counted without it."], "members": [{"member": "Cl", "r²SCAN+rVV10": -2.13, "HSE06-D3(BJ)": -2.34, "rev-vdW-DF2": -1.86, "RPBE": -0.81, "ωB97M-V": -2.27}, {"member": "NMe₂", "r²SCAN+rVV10": -1.19, "HSE06-D3(BJ)": -1.26, "rev-vdW-DF2": -0.92, "RPBE": 1.05, "ωB97M-V": -1.37}], "agreement": {"margin": 0.03, "all methods but RPBE": {"on_each_member's_sign": {"agree": 2, "disagree": 0}, "on_each_pair's_order": {"agree": 1, "disagree": 0}}, "all methods": {"on_each_member's_sign": {"agree": 1, "disagree": 1}, "on_each_pair's_order": {"agree": 1, "disagree": 0}}, "HSE06-D3(BJ) against r²SCAN+rVV10": {"on_each_member's_sign": {"agree": 2, "disagree": 0}, "on_each_pair's_order": {"agree": 1, "disagree": 0}, "mean_difference": -0.14, "mean_absolute_difference_as_percent_of_the_mean_size": 8.4, "mean_absolute_difference_in_changes_between_members_as_percent_of_their_mean_size": 14.9}, "rev-vdW-DF2 against r²SCAN+rVV10": {"on_each_member's_sign": {"agree": 2, "disagree": 0}, "on_each_pair's_order": {"agree": 1, "disagree": 0}, "mean_difference": 0.27, "mean_absolute_difference_as_percent_of_the_mean_size": 16.3, "mean_absolute_difference_in_changes_between_members_as_percent_of_their_mean_size": 0.0}, "ωB97M-V against r²SCAN+rVV10": {"on_each_member's_sign": {"agree": 2, "disagree": 0}, "on_each_pair's_order": {"agree": 1, "disagree": 0}, "mean_difference": -0.16, "mean_absolute_difference_as_percent_of_the_mean_size": 9.6, "mean_absolute_difference_in_changes_between_members_as_percent_of_their_mean_size": 4.3}, "RPBE against r²SCAN+rVV10": {"on_each_member's_sign": {"agree": 1, "disagree": 1}, "on_each_pair's_order": {"agree": 1, "disagree": 0}, "mean_difference": 1.78, "mean_absolute_difference_as_percent_of_the_mean_size": 107.2, "mean_absolute_difference_in_changes_between_members_as_percent_of_their_mean_size": 97.9}}}, {"quantity": "the reaction energy, in eV", "methods_and_checks": ["Plane-wave PAW DFT on slabs in the DFT code, with no zero-point terms. A learned potential proposed the structures, r²SCAN+rVV10 converged them, and any other method is a single point on those. This sort of step missed our check against measurements. Against 4 measured apparent activation energies, of silanes with silica's OH and of water with Al–CH₃, with zero-point terms added, r²SCAN+rVV10 was off by 0.27 eV on average (31% of their mean size), and too low in 2. On the same structures the error was 0.26 eV (30%) in HSE06-D3(BJ), 0.28 eV (33%) in rev-vdW-DF2, 0.48 eV (56%) in RPBE. Of 5 differences over 0.3 eV between those cases, r²SCAN+rVV10 had the right sign in 3, and was off by 0.45 eV (55%) on average. One reference was measured in supercritical CO₂, and one is our slope through two measured rates. No barrier of a metal precursor, or on a nitride, was checked. As a rough test of energies, one molecule's ligand exchanges in r²SCAN+rVV10 released this share of a whole cycle's measured heat, which includes the film's condensation: 72% for Al₂O₃. RPBE has no dispersion term, so can put a state that dispersion binds, as it does a large adsorbed molecule, far too high. The methods' agreement is therefore also counted without it."], "members": [{"member": "Cl", "r²SCAN+rVV10": -0.7, "HSE06-D3(BJ)": -0.97, "rev-vdW-DF2": -0.62, "RPBE": 0.3, "ωB97M-V": -0.87}, {"member": "NMe₂", "r²SCAN+rVV10": -1.05, "HSE06-D3(BJ)": -1.22, "rev-vdW-DF2": -0.85, "RPBE": 0.4, "ωB97M-V": -1.22}], "agreement": {"margin": 0.03, "all methods but RPBE": {"on_each_member's_sign": {"agree": 2, "disagree": 0}, "on_each_pair's_order": {"agree": 1, "disagree": 0}}, "all methods": {"on_each_member's_sign": {"agree": 0, "disagree": 2}, "on_each_pair's_order": {"agree": 0, "disagree": 1}}, "HSE06-D3(BJ) against r²SCAN+rVV10": {"on_each_member's_sign": {"agree": 2, "disagree": 0}, "on_each_pair's_order": {"agree": 1, "disagree": 0}, "mean_difference": -0.22, "mean_absolute_difference_as_percent_of_the_mean_size": 25.1, "mean_absolute_difference_in_changes_between_members_as_percent_of_their_mean_size": 28.6}, "rev-vdW-DF2 against r²SCAN+rVV10": {"on_each_member's_sign": {"agree": 2, "disagree": 0}, "on_each_pair's_order": {"agree": 1, "disagree": 0}, "mean_difference": 0.14, "mean_absolute_difference_as_percent_of_the_mean_size": 16.0, "mean_absolute_difference_in_changes_between_members_as_percent_of_their_mean_size": 34.3}, "ωB97M-V against r²SCAN+rVV10": {"on_each_member's_sign": {"agree": 2, "disagree": 0}, "on_each_pair's_order": {"agree": 1, "disagree": 0}, "mean_difference": -0.17, "mean_absolute_difference_as_percent_of_the_mean_size": 19.4, "mean_absolute_difference_in_changes_between_members_as_percent_of_their_mean_size": 0.0}, "RPBE against r²SCAN+rVV10": {"on_each_member's_sign": {"agree": 0, "disagree": 2}, "on_each_pair's_order": {"agree": 0, "disagree": 1}, "mean_difference": 1.23, "mean_absolute_difference_as_percent_of_the_mean_size": 140.0, "mean_absolute_difference_in_changes_between_members_as_percent_of_their_mean_size": 128.6}}}]}